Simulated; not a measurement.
{"what": "The passage of one Hf atom through monolayer 1T-TiS₂ with no defect.", "series": ["Metals through monolayer 1T-TiS₂ with no defect (the metal changes)", "Hf through openings in monolayer 1T-TiS₂ (the opening changes)", "Hf through sheets with no defect (the sheet changes)"], "method": "Plane-wave PAW DFT in our DFT code, with a smooth cutoff about 360 eV, Gaussian smearing of 0.05 eV, a dipole correction and a search for lower electronic states at each minimum and top. Structures, and every value that names no other method, are from r²SCAN+rVV10 on a shifted 2×2 k-mesh, at its own lattice constant. The values of HSE06+rVV10, rev-vdW-DF2, RPBE are single points at those structures, and not their own minima or saddles. HSE06's rVV10 has our DFT code's own fitted damping. RPBE has no dispersion. Each value under energies includes the change that r²SCAN+rVV10 gave on a shifted 4×4 k-mesh. The periodic cell is neutral, with one guest, and the sheet free-standing, with no substrate, metal film or field. Energies are static, with no zero-point or thermal terms, and with collinear spin and no spin–orbit coupling.", "search": "The learned potential PET-MAD-S 1.6 proposed the structures: it dropped the atom on up to ten spots of each face (or of one, where they're alike) and put it at 16 random places in the sheet, all within 2.3 Å of the cell's middle, and relaxed 4 ways through, of which 1 had its minima relaxed in DFT. The minima and tops given here were then relaxed in r²SCAN+rVV10, with every atom free and the cell fixed, the tops by a climbing elastic band. The atom was also dropped on any of the usual sites that those lacked in r²SCAN+rVV10 itself. The path is the lowest over all those hops, which may be joined through copies by symmetry. Hops that looked far lower than the highest weren't climbed. No path was tried on which the atom stays behind in place of one of the sheet's, so a lower route may exist. The landings and the path were chosen on the coarser k-mesh. In choosing the deepest minimum, one more within 0.15 eV of the lowest was also compared on the finer one.", "lab_check": "The barriers are unchecked, as we found no measured one for a metal's passage through a known opening. Against related measurements, mostly on supported sheets or bulk crystals, r²SCAN+rVV10 missed two of our marks. Taking a top under the free atom's energy plus 0.3 eV as passable, it gave 4 of 5 reported outcomes (3 of them inferred with DFT's help), but not the only one that was blocked, Au at bilayer silica. For K on graphene it gave a binding 46% (0.46 eV) stronger, and a height just over 7% lower, than those on graphite, against marks of 25% and 7%. It met our marks on 6 bond lengths in graphene's holes (1.2% off on average; 4 are EXAFS fits of N-doped carbon powders) and on adatoms' sites and magnetism (5 of 6 right, but not Co's site).", "known_errors": "The search can miss a lower path or minimum. A second one, with other random starts and twice the effort, moved 5 of 58 random cases' barriers by over 0.1 eV: one down by 0.4 eV (53%), and four up by 8 to 14%. Another learned potential led DFT to a barrier over 0.1 eV lower in 2 of 27 (by 4 to 5%), and to such a deeper minimum in 1 of 28 (by 7% of its binding). Cells about twice as large moved 10 barriers by 0.05 eV on average (1.5% of their mean, but 45% of the smallest), and their binding energies by up to 7%, though the cases that depend most on the k-mesh weren't among them. In 4 cases VASP, on the same structures, differed by up to 0.02 eV in the barrier (at most 8%) and up to 0.13 eV in the binding energy (29% of that one).", "definitions": "A minimum counts if the guest has pulled none of the sheet's atoms from its place, or else only where no other was found. A landing is the lowest such one that an atom dropped from that side relaxed into, which can lie within the sheet, or at which the proposed paths stopped at over 1.9 Å from the middle on that side, if the way from there has the same top. A barrier is the path's top over that landing, so it leaves out the energy to get away again afterwards. The binding energy is the free atom's and the empty sheet's, less that of the deepest minimum that counts, which needn't lie on the path. A height is over the sheet's middle plane, as that lies about the atom. The solid metal is hcp Hf.", "empty_sheet": {"cell": "Ti16S32", "unstrained_lattice_constant_A": 3.411, "faces_are_alike": true, "widest_straight_channel_radius_to_the_nuclei_A": 1.14, "cell_moment_muB": {"r²SCAN+rVV10": 0.0, "HSE06+rVV10": 0.0, "rev-vdW-DF2": 0.0, "RPBE": 0.0}, "work_function_of_the_upper_face_eV": 5.98}, "free_atom_moment_muB": {"r²SCAN+rVV10": 2.0, "HSE06+rVV10": 2.0, "rev-vdW-DF2": 2.0, "RPBE": 2.0}, "outcome": "A trap lies on the path, out of which the atom has to climb about 2.2 eV in r²SCAN+rVV10, more than the barrier from above. In its deepest minimum the guest has opened a bond of the sheet, and pushed one Ti 1.5 Å from its site. That minimum still counts, as each atom keeps at least half of its bonds.", "energies": {"barrier_from_above_eV": {"r²SCAN+rVV10": 1.45, "HSE06+rVV10": 0.95, "rev-vdW-DF2": 1.39, "RPBE": 1.33}, "binding_energy_eV": {"r²SCAN+rVV10": 6.9, "HSE06+rVV10": 6.8, "rev-vdW-DF2": 6.78, "RPBE": 6.15}, "top_over_the_free_atom_eV": {"r²SCAN+rVV10": -5.24, "HSE06+rVV10": -5.22, "rev-vdW-DF2": -5.27, "RPBE": -4.67}, "top_over_the_deepest_minimum_eV": {"r²SCAN+rVV10": 1.65, "HSE06+rVV10": 1.59, "rev-vdW-DF2": 1.51, "RPBE": 1.48}, "deepest_minimum_over_the_solid_metal_eV": {"r²SCAN+rVV10": -0.21}, "top_over_the_solid_metal_eV": {"r²SCAN+rVV10": 1.44}}, "agreement": {"barrier_from_above": "The 4 functionals span 0.50 eV (34% of r²SCAN+rVV10's value), and agree on the sign.", "binding_energy": "The 4 functionals span 0.75 eV (11% of r²SCAN+rVV10's value), and agree on the sign.", "top_over_the_free_atom": "The 4 functionals span 0.60 eV (11% of r²SCAN+rVV10's value), and agree on the sign."}, "landing_from_above": {"height_A": 2.45, "nearest_neighbours_A": {"S": [2.31, 2.32, 2.32], "Ti": [3.33, 3.33, 3.33]}, "guest_hirshfeld_moment_muB": 0.48, "guest_bader_charge_e": 1.78, "largest_move_of_a_sheet_atom_A": 0.2, "cell_moment_muB": {"r²SCAN+rVV10": 2.62, "HSE06+rVV10": 2.0, "rev-vdW-DF2": 1.41, "RPBE": 1.63}, "about_the_moments": "On the finer k-mesh r²SCAN+rVV10 gives the cell 0.98 μB, so these moments, and the splitting of any levels, come partly from the coarser one.", "work_function_of_the_upper_face_eV": 4.88}, "deepest_minimum": {"height_A": 1.31, "nearest_neighbours_A": {"S": [2.37, 2.37, 2.37, 2.49, 2.86], "Ti": [3.06, 3.17, 3.17]}, "guest_hirshfeld_moment_muB": 0.14, "guest_bader_charge_e": 2.05, "sheet_bonds_opened": ["S–Ti from 2.45 to 4.35 Å", "S–Ti from 2.39 to 4.35 Å"], "sheet_bonds_made": ["S–Ti from 4.18 to 2.67 Å"], "largest_move_of_a_sheet_atom_A": 1.54, "cell_moment_muB": {"r²SCAN+rVV10": 2.06, "HSE06+rVV10": 2.0, "rev-vdW-DF2": 1.4, "RPBE": 1.85}, "about_the_moments": "On the finer k-mesh r²SCAN+rVV10 gives the cell 2.88 μB, so these moments, and the splitting of any levels, come partly from the coarser one.", "work_function_of_the_upper_face_eV": 5.44}, "top_of_the_path": {"height_A": 0.7, "nearest_neighbours_A": {"S": [2.39, 2.43, 2.56, 2.66, 2.74, 2.75], "Ti": [2.61, 2.92, 3.25, 3.33]}, "guest_hirshfeld_moment_muB": 0.09, "guest_bader_charge_e": 1.97, "sheet_bonds_opened": ["S–Ti from 2.45 to 3.86 Å", "S–Ti from 2.45 to 4.79 Å"], "largest_move_of_a_sheet_atom_A": 1.41, "cell_moment_muB": {"r²SCAN+rVV10": 0.87, "HSE06+rVV10": 0.0, "rev-vdW-DF2": 0.94, "RPBE": 0.96}, "about_the_moments": "On the finer k-mesh r²SCAN+rVV10 gives the cell 1.97 μB, so these moments, and the splitting of any levels, come partly from the coarser one.", "work_function_of_the_upper_face_eV": 5.57, "energy_of_bending_the_sheet_alone_eV": 5.79}, "lower_minimum_with_an_atom_of_the_sheet_out_of_its_place": {"under_the_deepest_that_counts_eV": 0.57, "height_A": 0.18, "from_the_axis_A": 1.39, "nearest_neighbours_A": {"S": [2.39, 2.4, 2.4, 2.51, 2.8, 2.8], "Ti": [2.97, 3.27, 3.27]}, "sheet_bonds_opened": ["S–Ti from 2.45 to 4.79 Å", "S–Ti from 2.42 to 4.18 Å", "S–Ti from 2.39 to 4.79 Å"], "sheet_bonds_made": ["S–Ti from 4.18 to 2.19 Å"]}, "path": {"about": "From above to below, in r²SCAN+rVV10, without the finer mesh. Energies count from the landing from above, and the images' include the smearing's entropy.", "steps": [{"minimum_eV": 0.0, "height_A": 2.45, "nearest_neighbours_A": {"S": [2.31, 2.32, 2.32], "Ti": [3.33, 3.33, 3.33]}}, {"hop": "climbed", "top_eV": 0.13, "images_height_A": [2.41, 2.25, 1.98, 1.62, 1.45], "images_eV": [0.02, 0.06, 0.13, -0.02, -0.1], "images_cell_moment_muB": [3.6, 4.0, 4.0, 4.0, 4.0]}, {"minimum_eV": -0.1, "height_A": 1.45, "nearest_neighbours_A": {"S": [2.31, 2.31, 2.31, 2.56], "Ti": [3.08, 3.09, 3.09]}}, {"hop": "not climbed, as it looked far lower than the highest"}, {"minimum_eV": -0.21, "height_A": 1.31, "nearest_neighbours_A": {"S": [2.37, 2.37, 2.37, 2.49, 2.86], "Ti": [3.06, 3.17, 3.17]}}, {"hop": "climbed", "top_eV": 1.47, "images_height_A": [1.31, 0.65, 0.6, 0.89, 0.7, -0.48, -0.43, -0.36, -1.31], "images_eV": [-0.21, -0.3, -0.36, 0.32, 1.46, 1.42, -0.47, -0.69, -0.21], "images_cell_moment_muB": [2.1, 4.0, 4.0, 2.0, 2.0, 2.0, 4.0, 4.0, 2.1], "its_dips_relaxed": [{"minimum_eV": -0.78, "height_A": 0.18, "nearest_neighbours_A": {"S": [2.39, 2.4, 2.4, 2.51, 2.8, 2.8], "Ti": [2.97, 3.27, 3.27]}}, {"minimum_eV": -0.78, "height_A": -0.18, "nearest_neighbours_A": {"S": [2.39, 2.4, 2.4, 2.51, 2.8, 2.8], "Ti": [2.97, 3.27, 3.27]}}]}, {"minimum_eV": -0.21, "height_A": -1.31, "nearest_neighbours_A": {"S": [2.37, 2.37, 2.37, 2.49, 2.86], "Ti": [3.06, 3.17, 3.17]}}, {"hop": "not climbed, as it looked far lower than the highest"}, {"minimum_eV": -0.1, "height_A": -1.45, "nearest_neighbours_A": {"S": [2.31, 2.31, 2.31, 2.56], "Ti": [3.08, 3.09, 3.09]}}, {"hop": "climbed", "top_eV": 0.13, "images_height_A": [-1.45, -1.61, -1.98, -2.24, -2.41], "images_eV": [-0.1, -0.03, 0.13, 0.06, 0.02], "images_cell_moment_muB": [4.0, 4.0, 4.0, 4.0, 3.6]}, {"minimum_eV": 0.0, "height_A": -2.45, "nearest_neighbours_A": {"S": [2.31, 2.32, 2.32], "Ti": [3.33, 3.33, 3.33]}}]}, "structures": {"about": "Cartesian positions in Å, from r²SCAN+rVV10, of the guest and of 24 of the sheet's atoms about its way.", "cell": [[13.645, 0.0, 0.0], [-6.822, 11.817, 0.0], [0.0, 0.0, 17.0]], "empty": ["Ti -0.84 1.50 0.00", "S 0.86 0.50 1.41", "S -0.86 -0.50 -1.41", "S -0.86 3.44 1.41", "S -2.55 2.47 -1.41", "Ti 2.57 -4.41 0.00", "Ti 0.84 -1.50 0.00", "S 2.55 -2.47 1.41", "S 0.86 -3.44 -1.41", "Ti 2.54 1.45 0.00", "S 4.26 0.49 1.41", "S 2.56 -0.49 -1.41", "Ti 0.87 4.46 0.00", "S 2.56 3.45 1.41", "S 0.85 2.45 -1.41", "Ti 4.28 -1.45 0.00", "S -4.27 -2.47 1.41", "Ti -4.28 1.45 0.00", "S -2.56 0.49 1.41", "S -4.26 -0.49 -1.41", "Ti -0.87 -4.46 0.00", "Ti -2.54 -1.45 0.00", "S -0.85 -2.45 1.41", "S -2.56 -3.45 -1.41"], "landing_from_above": ["Hf 2.55 -0.49 2.49", "Ti -1.03 1.58 -0.02", "S 0.74 0.56 1.51", "S -0.87 -0.47 -1.40", "S -0.86 3.47 1.43", "S -2.60 2.48 -1.46", "Ti 2.57 -4.61 -0.02", "Ti 0.74 -1.54 -0.10", "S 2.56 -2.58 1.50", "S 0.87 -3.46 -1.40", "Ti 2.56 1.60 -0.10", "S 4.37 0.55 1.50", "S 2.56 -0.50 -1.32", "Ti 0.83 4.46 0.00", "S 2.56 3.45 1.41", "S 0.83 2.46 -1.40", "Ti 4.37 -1.54 -0.09", "S -4.26 -2.47 1.42", "Ti -4.27 1.48 0.02", "S -2.58 0.49 1.43", "S -4.27 -0.49 -1.42", "Ti -0.88 -4.46 -0.02", "Ti -2.59 -1.47 0.00", "S -0.85 -2.46 1.40", "S -2.56 -3.45 -1.42"], "deepest_minimum": ["Hf 0.13 -1.06 1.28", "Ti -0.75 1.76 0.14", "S 0.99 1.07 1.84", "S -0.46 -0.72 -0.99", "S -0.85 3.63 1.47", "S -2.52 2.40 -1.28", "Ti 2.41 -4.63 -0.07", "Ti 1.71 -1.97 -1.18", "S 2.28 -2.30 1.09", "S 0.67 -3.93 -1.69", "Ti 2.65 1.66 0.05", "S 4.25 0.53 1.44", "S 2.89 -0.10 -1.69", "Ti 0.82 4.58 -0.10", "S 2.54 3.61 1.39", "S 0.86 2.47 -1.38", "Ti 4.37 -1.25 -0.07", "S -4.42 -2.56 1.47", "Ti -4.14 1.41 0.21", "S -2.34 0.36 1.50", "S -4.19 -0.50 -1.28", "Ti -0.97 -4.60 0.05", "Ti -2.75 -1.70 0.14", "S -1.29 -2.87 1.84", "S -2.56 -3.45 -1.38"], "top_of_the_path": ["Hf 0.27 -0.47 0.60", "Ti -0.94 2.17 0.84", "S 0.96 1.11 2.25", "S -0.74 -0.69 -1.75", "S -0.90 4.06 1.95", "S -2.37 2.52 -1.02", "Ti 2.53 -4.60 -0.16", "Ti 1.02 -2.19 -1.22", "S 2.19 -2.40 1.00", "S 0.88 -4.23 -2.12", "Ti 2.63 1.75 0.56", "S 4.33 0.43 1.64", "S 2.38 -0.23 -1.12", "Ti 0.88 4.68 0.24", "S 2.66 3.76 1.70", "S 0.70 2.39 -0.79", "Ti 4.25 -1.43 0.06", "S -4.12 -2.45 1.17", "Ti -4.22 1.46 0.08", "S -2.21 0.21 1.29", "S -4.30 -0.40 -1.52", "Ti -0.87 -4.71 -0.46", "Ti -2.62 -1.71 -0.53", "S -0.75 -2.67 0.76", "S -2.64 -3.65 -1.81"]}, "run_times": ["relaxation with r²SCAN+rVV10 in our DFT code (3 atoms): 6 s on 8 vCPUs (AMD EPYC).", "starting structures, relaxed by the learned potential PET-MAD-S 1.6 (48 atoms): 31 s on 4 vCPUs (AMD EPYC).", "r²SCAN+rVV10 relaxations in our DFT code, with searches for lower electronic states, 12 runs (48 to 49 atoms): 81 to 777 s each on 16 vCPUs (AMD EPYC, Intel Xeon).", "a search for resting places and paths, by the learned potential PET-MAD-S 1.6 (49 atoms): 762 s on 8 vCPUs (AMD EPYC).", "r²SCAN+rVV10 climbing elastic band in our DFT code, with a search for lower electronic states at its top, 4 runs (49 atoms): 557 to 4,364 s each on 16 vCPUs (AMD EPYC, Intel Xeon).", "single points in our DFT code, with searches for lower electronic states, by r²SCAN+rVV10, rev-vdW-DF2, RPBE, 6 runs (1 to 49 atoms): 107 to 2,023 s each on 16 vCPUs (AMD EPYC, AMD EPYC 9755, Intel Xeon).", "HSE06+rVV10 single point in our DFT code, started from r²SCAN+rVV10's, with searches for lower electronic states, 4 runs (1 to 49 atoms): 18 to 92 s each on one H100.", "single points in our DFT code, with searches for lower electronic states, by r²SCAN+rVV10 (48 atoms): 119 s on 16 vCPUs (AMD EPYC).", "HSE06+rVV10 single point in our DFT code, started from r²SCAN+rVV10's, with searches for lower electronic states (48 atoms): 27 s on one H200.", "r²SCAN+rVV10 relaxation of the solid metal in our DFT code (2 atoms): 23 s on 8 vCPUs (AMD EPYC)."]}